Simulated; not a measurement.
{"formula": "MgCd2F6", "space_group": "P4_2/mnm", "property": "effective masses", "method": {"name": "r²SCAN without spin–orbit coupling or phonons, as the bare bands' conductivity masses, averaged over each edge's carriers at 300 K", "program": "The DFT code and BoltzTraP2 26.3.1", "known_error": "We have no test on bands as narrow as its holes', whose masses depend strongly on the functional, and whose real carriers often hop as small polarons, while in our tests the electrons' masses of 12 semiconductors were 8% off HSE06's."}, "notes": ["A carrier's mass is the harmonic mean over directions.", "The distance to the next band is the least at one k-point, among the states within 0.1 eV of the edge.", "Coordinates of k are in the reciprocal axes of the conventional cell.", "The remaining notes are on the crystal's structure and ground state.", "The gap of a halide in r²SCAN is typically 25 to 35% too narrow, by our tests."], "structure": {"cell": {"a": 4.955, "c": 10.026}, "sites": [["Mg", "2a", 0, 0, 0], ["Cd", "4e", 0, 0, 0.3342], ["F", "4f", 0.2851, 0.2851, 0], ["F", "8j", 0.314, 0.314, 0.3484]], "relaxed_in": "r²SCAN", "starting_structure": "a calculated one from the Alexandria database"}, "values": {"electron_mass_mₑ": 0.51, "electron_masses_by_direction_mₑ": {"in the ab plane": 0.52, "along c": 0.48}, "electron_density_of_states_mass_mₑ": 0.51, "effective_density_of_conduction_states_at_300_K_per_cm3": 9.1e+18, "conduction_bottom_at": "Γ", "distance_to_the_next_conduction_band_eV": 1.66, "hole_mass_mₑ": 3.2, "hole_masses_by_direction_mₑ": {"in the ab plane": 2.8, "along c": 4.9}, "hole_density_of_states_mass_mₑ": 12, "effective_density_of_valence_states_at_300_K_per_cm3": 1.1e+21, "valence_top_at": "near k = (0.43, 0, 0)", "distance_to_the_next_valence_band_eV": 0.0}, "ground_state": {"method": "r²SCAN", "program": "dft", "energy_above_hull_meV_per_atom": 42, "magnetic_order": "none"}, "run_times": {"this_property": ["r²SCAN single point with band energies, 2 runs (18 atoms, 75 k-points): 11 s (bands at 1 k-point) and 17 s (bands at 30 k-points) on 4 vCPUs (Intel Xeon).", "r²SCAN single point with band energies, 5 runs (18 atoms, 75 k-points): from 11 s (bands at 174 k-points) to 38 s (bands at 320 k-points) on 16 vCPUs (Intel Xeon), summing to 99 s.", "BoltzTraP2, band interpolation and Boltzmann transport (18 atoms, 5 bands, 534 irreducible k-points): 12 s on 4 vCPUs (AMD EPYC).", "Together these used 29 vCPU-minutes."]}}